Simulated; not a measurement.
{"formula": "LaTe3", "space_group": "Cmcm", "property": "sound speeds, the Debye temperature, and rough estimates of the thermal conductivity", "method": {"name": "Christoffel's equation for sound, starting from the crystal as relaxed in revPBE+D3", "program": "dft", "run_in": "revPBE+D3", "by_quantity": ["Debye temperature, longitudinal speed of sound, transverse speed of sound: revPBE+D3, from the elastic constants"], "in_general": "The elastic constants, from strained cells in the ground state's own method, give the speeds and the Debye temperature. Cahill's model gives the conductivity of a glass, and Slack's formula a rough one for the crystal, with no scattering calculated and the anharmonicity guessed from Poisson's ratio. In our test on 51 measured crystals, with r²SCAN's elastic constants, Slack's was typically off by a factor of 2.6, either way. The ground state's own program gives the stresses. Our own scripts fit the elastic constants to them, and apply the published formulas."}, "values": {"longitudinal_sound_speed_of_a_polycrystal_in_km/s": 3.53, "shear_sound_speed_of_a_polycrystal_in_km/s": 2.02, "Debye_mean_of_the_sound_speeds_in_km/s": 2.18, "highest_sound_speed_in_any_direction_in_km/s": 4.48, "lowest_sound_speed_in_any_direction_in_km/s": 1.63, "acoustic_impedance_of_a_polycrystal_in_MRayl": 25.2, "Debye_temperature_from_the_elastic_constants_in_K": 208, "least_lattice_thermal_conductivity_at_300_K_by_Cahill's_model_in_W/(m_K)": 0.42, "lattice_thermal_conductivity_at_300_K_by_Slack's_formula_in_W/(m_K)": null}, "structure": {"cell": {"a": 4.348, "b": 25.61, "c": 4.36}, "sites": [["La", "4c", 0, 0.1673, 0.25], ["Te", "4c", 0, 0.2966, 0.25], ["Te", "4c", 0, 0.5668, 0.25], ["Te", "4c", 0, 0.9334, 0.25]], "relaxed_in": "revPBE+D3", "starting_structure": "a calculated one from the Materials Project"}, "notes_on_the_results": {"notes": ["Sound, from the elastic constants by the DFT code's revPBE+D3: in a polycrystal 3.53 km/s lengthwise and 2.02 in shear, from a bulk modulus of 50.2 GPa, a shear modulus of 29.0 GPa and a density of 7.14 g/cm³. Its acoustic impedance is 25.2 MRayl.", "The three waves' speeds in km/s are 3.77, 2.91 and 1.76 along a; 3.08, 1.76 and 1.75 along b; 3.77, 2.91 and 1.75 along c. Over all directions they range from 1.63 to 4.48.", "Debye temperature: 208 K, from a mean speed of 2.18 km/s, which is over the single crystal's directions and weights the slowest waves most.", "Cahill's model gives 0.42 W/(m K) at 300 K for the conductivity that its lattice would have as a glass, which is roughly the least that it could have.", "In revPBE+D3 it is a metal, whose electrons carry and scatter heat, so Slack's estimate is left out."]}, "run_times": {"this_calculation": ["revPBE+D3 relaxation in a fixed cell for the elastic constants, 6 runs (8 atoms, 16×16×16 k-mesh): from 3.9 min (5 steps) to 5.2 min (6 steps) on 16 vCPUs (AMD EPYC), summing to 27 min."]}}